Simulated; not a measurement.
{"fragment": "SiClI2", "formula": "SiClI2", "face": "C54-TiSi₂(111)", "about": "Part of a network of reactions for the thermal atomic layer deposition of TiSi2 on itself. The slab was cut from the crystal at rev-vdW-DF2's lattice (a = 4.805, b = 8.267, c = 8.541 Å), and is 6.9 Å thick, with its lowest 42% of atoms held and Si outermost. In rev-vdW-DF2 it had the lowest surface energy of 26 endings of 9 low-index faces that aren't polar, each in its smallest cell, at chemical potentials midway between those of the film's equilibria with its two neighbouring solids. In rev-vdW-DF2's tests of this slab with Cl, CO and an adatom, a finer k-mesh than the energies' moved an energy of adsorption by up to 0.01 eV (1.1%), a wider cell (where the site was the same) by 0.006 eV (0.5%), and more held layers by 0.04 eV (3.5%), where the percentages are of those energies' mean size. The film is taken to be this form of the crystal, though it may grow in another, or be amorphous.", "method": "Plane-wave PAW DFT. rev-vdW-DF2 made the structures and vibrations, from starts that learned potentials proposed, and r²SCAN+rVV10, optB88-vdW and RPBE are single points on those structures. optB88-vdW is close kin to rev-vdW-DF2, so their agreement shows little, and RPBE has no dispersion, so it binds large fragments too weakly. A star marks what is adsorbed. Each fragment is alone in its cell on a clean face, where a film that grows is crowded and rough. Energies are electronic, with no zero-point energy unless they say so. The slab is Ti24Si48, with its lowest 30 atoms held, in a cell of 1.36 nm² by 22.5 Å, with a dipole correction. Its k-mesh is 2×2 shifted for structures and 3×3 for energies, which are extrapolated from a Gaussian smearing of 0.2 eV. Each energy had a search for lower electronic states. rev-vdW-DF2's also tested for a magnet, and the other methods have spin only where it found one. Free molecules and solids were relaxed in rev-vdW-DF2 too, in cells and meshes of their own, and each method has one cutoff for them and the slab. Atoms count as bonded within 1.22 times the sum of their covalent radii plus 0.1 Å, and hollows of different stacking aren't told apart. Wavenumbers are with the slab held still, so by the reduced mass the stretch of a bond to one of its atoms is too low, by up to about half where that atom is much the lighter.", "search": "The learned potential PET-MAD relaxed 112 starts, which were made by docking it at random sites. It then tried 64 changes to the lowest. Another learned potential relaxed 144 more starts. DFT relaxed 5 of the proposed structures.", "known_errors": ["Against 9 binding energies of H, O and small molecules on Ru, Rh and Ir, derived from measurements, the mean absolute error was 0.33 eV (29% of the mean size) in rev-vdW-DF2, 0.49 (43%) in r²SCAN+rVV10, 0.33 (29%) in optB88-vdW and 0.29 (25%) in RPBE. In rev-vdW-DF2, all of them were too strong. RPBE's error is mostly that of NH₃ and two alkanes, which it binds too weakly or not at all. In rev-vdW-DF2, 7 differences between them of over 0.2 eV (0.61 on average) were 25% off, and 100% had the right sign. So rev-vdW-DF2 missed our pass mark (0.2 eV and 25%, with differences under 50% off and 85% right in sign). Trends between faces are barely tested. No measured case had a halogen, a precursor or a large ligand, or was on Mo or a compound.", "A random 75 early fragments were searched again, about three times as hard and from another seed. In rev-vdW-DF2 that found a state over 0.1 eV lower (3% of a mean formation energy) in 6 of them, by at most 0.8 eV. The larger ones among them had had about 50 to 65 starts on PET-MAD, where later ones have 112."], "first_starts_that_became_something_else_on_PET-MAD": {"SiClI* + I*": 20, "SiCl* + 2 I*": 9}, "formation_energy_eV": {"reaction": "HCl(g) + SiH4(g) + 2 HI(g) → SiClI2* + 3.5 H2(g)", "rev-vdW-DF2": -3.38, "r²SCAN+rVV10": -3.34, "optB88-vdW": -3.44, "RPBE": -2.09, "range": "1.35 eV, 44% of their mean size (0.10 eV without RPBE)", "signs": "agree"}, "in_rev-vdW-DF2": {"bonded": "Si to 1 Si and 1 Ti; I to 1 Si", "bonds_to_the_slab_Å": {"Si2–Ti(s)": [2.57], "Si2–Si(s)": [2.79], "I4–Si(s)": [3.03]}, "own_bonds_Å": {"Cl1–Si2": 2.12, "Si2–I3": 2.55, "Si2–I4": 2.63}, "bader_charge_e": -0.48, "bader_charges_e": {"Cl1": -0.74, "Si2": 1.05, "I3": -0.42, "I4": -0.38}, "work_function_eV": {"clean": 4.68, "with_it": 5.14}, "d_band_centre_of_the_bonded_atoms_when_clean_eV": 1.13, "largest_move_of_a_slab_atom_Å": 0.13, "wavenumbers_cm-1": "16 19 32 58 64 82 103 117 151 264 318 443", "poses_and_their_eV_above_it_on_the_structures_mesh": [["Si to 1 Si and 1 Ti; I to 1 Si", 0.0], ["Si to 1 Si and 1 Ti; I to 1 Si", 0.02]], "structure_Å": "Cl1 0.00 0.00 2.65; Si2 1.57 -0.95 1.59; I3 1.70 -3.21 2.76; I4 3.58 0.30 2.74; Ti(s) 1.43 -0.69 -0.96; Si(s) -0.19 -2.43 -0.01; Si(s) 2.73 1.39 0.05"}, "run_times": ["a search for a fragment's poses with the learned potential PET-MAD (76 atoms): 346 s on 16 vCPUs (AMD EPYC).", "relaxations with a learned potential, and not DFT (76 atoms): 12 s on one shared H100.", "rev-vdW-DF2 relaxation of a slab, 6 runs (72 to 76 atoms): 25 to 104 s each on 16 vCPUs (AMD EPYC).", "rev-vdW-DF2 single point on a slab, with a search for lower electronic states, 3 runs (72 to 76 atoms): 15 to 293 s each on 16 vCPUs (AMD EPYC).", "r²SCAN+rVV10 single point on a slab, with a search for lower electronic states, 2 runs (72 to 76 atoms): 68 to 158 s each on 16 vCPUs (AMD EPYC).", "optB88-vdW single point on a slab, with a search for lower electronic states, 2 runs (72 to 76 atoms): 23 to 51 s each on 16 vCPUs (AMD EPYC).", "RPBE single point on a slab, with a search for lower electronic states, 2 runs (72 to 76 atoms): 31 to 38 s each on 16 vCPUs (AMD EPYC).", "rev-vdW-DF2 force constants of an adsorbate by finite differences in the DFT code (76 atoms): 418 s on 16 vCPUs (AMD EPYC)."]}